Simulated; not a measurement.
{"material": "amorphous As₅₀Ge₂₀Te₃₀", "nominal_atomic_percent": {"As": 50.0, "Ge": 20.0, "Te": 30.0}, "how_its_cells_were_made": "A learned potential (a NEP) cooled 6 melts of about 100 atoms (starting temperature 1200 K) at 0.7 K/ps, under 0.3 GPa, and another, PET-MAD, annealed them. VASP, in r²SCAN+rVV10 without spin, then relaxed each glass's atoms and volume at 0 K. The melts were cooled under a load, which was chosen to bring six trial glasses near their measured densities. So fast a quench leaves more disorder than a real glass has, and the composition may really crystallise or unmix.", "cell": "Number 3 of 6. One cell's values scatter about the glass's.", "atoms_in_the_cell": {"As": 50, "Ge": 20, "Te": 30}, "structure": {"method": "A learned potential's quench, last relaxed in r²SCAN+rVV10 by our DFT code.", "cubic_cell_side_angstrom": 14.273, "positions_angstrom": {"As": [[13.1, 12.7, 0.06], [9.82, 9.0, 11.23], [4.09, 1.17, 12.25], [10.94, 3.67, 12.1], [6.51, 6.49, 2.06], [10.86, 1.36, 4.2], [11.51, 0.85, 9.02], [0.25, 1.32, 2.16], [4.04, 6.03, 1.81], [12.42, 4.8, 8.91], [2.36, 4.02, 13.58], [13.64, 6.04, 5.03], [11.04, 12.56, 6.78], [10.38, 5.28, 10.25], [5.56, 8.51, 3.12], [12.34, 9.26, 3.26], [5.09, 3.15, 8.64], [6.19, 1.37, 0.8], [13.62, 3.63, 10.73], [6.1, 12.77, 5.85], [3.28, 13.66, 0.98], [1.91, 8.14, 1.08], [8.92, 3.7, 8.94], [1.31, 5.29, 7.91], [2.56, 8.17, 12.92], [10.76, 2.58, 2.04], [5.09, 11.87, 12.95], [0.78, 5.0, 3.26], [14.27, 8.39, 4.56], [13.39, 9.49, 11.38], [0.39, 6.2, 1.1], [8.67, 0.4, 3.48], [9.98, 0.38, 1.28], [10.03, 11.34, 10.49], [13.57, 1.17, 10.23], [6.09, 11.88, 2.07], [4.69, 10.34, 0.7], [8.06, 9.81, 7.66], [3.63, 3.62, 1.44], [6.83, 4.37, 10.01], [0.47, 10.23, 0.9], [6.93, 6.61, 8.88], [7.46, 10.0, 2.99], [1.13, 0.16, 0.15], [5.71, 3.66, 0.09], [1.64, 3.73, 9.76], [12.92, 2.61, 0.8], [1.71, 1.8, 12.64], [4.44, 3.63, 12.24], [11.64, 5.69, 3.6]], "Ge": [[1.05, 10.16, 12.8], [0.91, 1.76, 8.46], [4.51, 0.99, 9.8], [6.68, 13.86, 9.77], [3.8, 5.31, 7.4], [6.77, 11.36, 9.2], [13.75, 9.46, 6.76], [3.04, 5.68, 4.02], [7.8, 9.35, 12.67], [2.56, 11.34, 1.55], [1.8, 7.18, 9.34], [9.94, 2.1, 10.49], [11.87, 2.8, 7.55], [7.61, 10.86, 5.39], [10.32, 10.62, 8.16], [12.56, 7.18, 1.89], [11.52, 9.27, 13.01], [8.39, 1.51, 14.02], [4.61, 12.35, 3.97], [5.74, 8.39, 5.64]], "Te": [[3.54, 3.45, 5.32], [2.2, 12.26, 11.87], [10.94, 7.01, 14.16], [6.49, 7.21, 13.7], [8.64, 0.17, 11.72], [14.01, 2.24, 6.18], [5.58, 9.87, 11.16], [2.56, 10.78, 4.11], [7.2, 2.57, 2.92], [12.58, 11.99, 10.92], [3.54, 0.38, 3.39], [10.96, 11.15, 0.51], [12.18, 0.82, 13.31], [13.22, 13.35, 2.62], [8.14, 0.48, 7.82], [1.41, 9.66, 8.58], [7.8, 11.75, 13.63], [10.02, 11.61, 4.56], [10.32, 7.87, 4.24], [3.11, 7.58, 5.84], [9.97, 3.22, 5.81], [6.1, 2.12, 6.49], [6.76, 5.97, 6.38], [13.56, 12.06, 6.41], [11.73, 8.44, 8.0], [4.69, 11.46, 7.6], [4.39, 6.71, 9.94], [2.75, 14.24, 8.13], [8.69, 4.05, 13.44], [0.76, 6.66, 11.71]]}}, "density": {"method": "The volume that VASP's r²SCAN+rVV10 gave after the learned potential's quench.", "known_error": "It was about 4% under the measured density in 32 chalcogenide glasses and films.", "g_per_cm3": 5.15}, "thermal_conductivity": {"method": "Calculated by the harmonic theory of Allen and Feldman, in r²SCAN+rVV10 without spin, by our plane-wave PAW DFT code. That relaxed the cell's atoms again at its volume, to 0.003 eV/Å, and found its force constants by perturbation theory, at 300 eV and Γ. They were interpolated to 4×4×4 wavevectors. The long-ranged forces of the Born charges are left out in this cell, where the filled and empty levels at that k-point, which may be a defect's, lie within 0.5 eV, and the levels there are smeared by 0.05 eV. A mode's diffusivity sums its couplings to the others by the heat flux, and we gave that sum's delta function a Gaussian's standard deviation of 0.41 meV, which is four spacings of the lower half of the modes. The modes have Bose–Einstein statistics, and the structure is frozen at every temperature. Anharmonicity, the long free paths of sound waves, any electrons' heat and a film's interfaces are left out.", "known_error": "It usually reads low, and it failed its check on changes. For about 35 chalcogenide glasses and films at room temperature, it gave a median of about 0.75 of the measured value, and 0.6 to 1.15 for eight in ten. Most bulk selenides read about 0.7, as did Ge₂Sb₂Te₅, the best-measured film, while one laboratory's films and two Te-rich glasses mostly read high. It followed the changes among bulk Ge–Ga–Se glasses, but among like tellurides it did worse than assuming none. Other temperatures are unchecked, and many such glasses soften or crystallise below 600 K.", "at_300_k_w_per_m_k": 0.145, "along_x_y_and_z_at_300_k_w_per_m_k": [0.167, 0.114, 0.155], "by_temperature_w_per_m_k": {"100 K": 0.133, "150 K": 0.14, "200 K": 0.143, "250 K": 0.145, "300 K": 0.145, "400 K": 0.146, "500 K": 0.147, "600 K": 0.147}}, "run_times": ["r²SCAN+rVV10 relaxation, perturbation theory and Allen–Feldman sums in our DFT code (100 atoms): 987 s on 16 vCPUs (AMD EPYC)."]}